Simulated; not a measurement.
{"formula": "TiTaNi", "space_group": "Fmmm", "property": "magnetic moments under pressure", "method": {"name": "r²SCAN, from cells of slightly less and more volume with the shape and atoms relaxed, at 0 K", "program": "dft", "known_error": "In our tests of r²SCAN on three strongly magnetic metals, the net moment's fall with pressure was within 12% of the measured one in two of them, but three times too small in YFe₂, and in 29 crystals whose d ln m/d ln V was 1 or more, another meta-GGA found no magnetic order in half, and typically differed by a factor of two in the rest."}, "notes": ["The values leave out spin–orbit coupling."], "caution": "The crystal's structure or ground state is in some doubt; see the notes after the results.", "structure": {"cell": {"a": 4.864, "b": 8.408, "c": 8.821}, "sites": [["Ti", "8i", 0, 0, 0.1571], ["Ta", "8h", 0, 0.3393, 0], ["Ni", "8f", 0.25, 0.25, 0.25]], "relaxed_in": "r²SCAN", "starting_structure": "a calculated one from the Alexandria database"}, "values": {"log_moment_slope_with_log_volume": null, "hydrostatic_bulk_modulus_GPa": 180}, "ground_state": {"method": "r²SCAN", "program": "dft", "energy_above_hull_meV_per_atom": 7, "magnetic_order": "ferromagnetic", "kind_of_order_is_decided_in_this_method": false}, "notes_on_the_results": {"notes": ["With 2% less and more volume (steps of 0.02 in ln V), and the shape and atoms relaxed, in the same magnetic order, the pressure changes by +3.77 and −3.42 GPa, which is a bulk modulus of 180 GPa. Each 1% of volume changes a by 0.24%, b by 0.52% and c by 0.24%.", "The moments are lost when squeezed, so no slope is given. From the squeezed cell to the stretched one, the integral of the spin density's size is 0.000, 0.104 and 0.175 μB per atom.", "The remaining notes are on the crystal's structure and ground state.", "DFT often gives a metal weak moments that the real one lacks, so this one's may not be real."]}, "run_times": {"this_property": ["r²SCAN relaxation in a fixed cell, 11 runs (6 atoms, 10×10×10 k-mesh, spin-polarised): from 25 s to 43 s (both of those: 3 steps) on 16 vCPUs (AMD EPYC), summing to 5.7 min."]}}